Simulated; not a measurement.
{"formula": "Cs4Ag3CuF12", "space_group": "Im-3m", "property": "band gap", "method": {"name": "HSE06, without phonons or spin–orbit coupling", "program": "dft", "known_error": "In our tests HSE06 left no gap in two magnets that are measured to have one of about 1 eV or more."}, "notes": ["The calculation keeps the crystal's symmetry, so it could miss a gap that needs orbitals or charges to order, or atoms to pair.", "The remaining notes are on the crystal's structure and ground state.", "Without a U, r²SCAN can turn an insulating oxide or halide with moments into a metal.", "r²SCAN can give a metal moments that are too large, or that the real one lacks, and can choose the wrong order."], "structure": {"cell": {"a": 8.775}, "sites": [["Cs", "8c", 0.25, 0.25, 0.25], ["Ag", "6b", 0, 0.5, 0.5], ["Cu", "2a", 0, 0, 0], ["F", "12d", 0.25, 0, 0.5], ["F", "12e", 0.2191, 0, 0]], "relaxed_in": "r²SCAN", "starting_structure": "a calculated one from the Alexandria database"}, "values": {"band_gap_eV": 0.0}, "ground_state": {"method": "r²SCAN", "program": "dft", "energy_above_hull_meV_per_atom": 0, "band_gap_eV": 0.0, "magnetic_order": "antiferromagnetic"}, "run_times": {"this_property": ["HSE06 single point with band energies, 2 runs (40 atoms, 2×2×2 k-mesh, bands at 1 k-point, spin-polarised): 44 to 55 s each on 32 vCPUs (Intel Xeon).", "PBEsol+U single point, 2 runs (40 atoms, 4 k-points, spin-polarised): 31 to 33 s each on 4 vCPUs (Intel Xeon).", "PBEsol+U search for the lowest filling of the orbitals (40 atoms, 4 k-points, spin-polarised, light settings): 4.8 min on 4 vCPUs (Intel Xeon).", "PBEsol+U single point, 4 runs (40 atoms, 4 k-points, spin-polarised): 15 to 31 s each on 4 vCPUs (Intel Xeon), summing to 90 s.", "Together these used 82 vCPU-minutes."]}}